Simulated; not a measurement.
{"title": "A matched pair for the selective deposition of HfO₂: HfCpCl₃, with SiMe₃(NMe₂) as the inhibitor, on Cu(111) and on HfO₂", "precursor": "HfCpCl₃ [trichloro(cyclopentadienyl)hafnium]", "inhibitor": "SiMe₃(NMe₂) [(dimethylamino)trimethylsilane]", "co-reactant": "H₂O [water]", "series": ["Selective deposition: each precursor, after SiMe₃(NMe₂) [(dimethylamino)trimethylsilane], on two surfaces. The first is bare Cu(111), and the second is amorphous HfO₂ with 6.7 OH per nm²", "Selective deposition: HfCpCl₃ [trichloro(cyclopentadienyl)hafnium], after each inhibitor, on two surfaces. The first is bare Cu(111), and the second is amorphous HfO₂ with 6.7 OH per nm²"], "method": "Plane-wave PAW DFT, on periodic slabs. Learned potentials quenched any glass and proposed the poses and paths, and r²SCAN+rVV10 refined the lowest, so it gives the structures, bond lengths and charges. The other functionals' energies are single points on those structures, with hybrids only where the slab has a gap. A lower pose or path may exist, and only a few sorts of first reaction were searched. On a layer those were up to three sorts at what is left of the surface, and one attack on the inhibitor.", "known_errors": "Such calculations failed our test of whether they predict a measured selectivity. A kinetic rule, which we fixed beforehand, turned their energies into a call of growth on one surface, on the other, or with no selectivity. It was right for 22 of 50 published cases (44%), where always saying “no selectivity” is right for 25. Of the 25 selective cases it got 6 and had 3 backwards, and it called 9 of the other 25 selective. Where all the functionals agreed it was right for 19 of 38. On 24 further cases it got 11, as does that same guess. This tests the slabs, the energies and that rule together, and says nothing of any one energy's accuracy. The simpler comparisons of rates that are given here weren't tested themselves, and neither they nor the methods' agreement should be read as a forecast of whether or where a film grows. Each surface is one small, ideal patch, which is taken to stay as it is. A rate is that of the most reactive site that was found, however scarce, so a face with few such sites can seem as reactive as one with many. Steps, grain boundaries, dirt, later reactions, the precursor's decomposition in the gas and the growth of nuclei are left out, so a ratio of first steps' rates isn't a film's selectivity. This method's transition states missed our check against measurements: r²SCAN+rVV10 put 18 of 19, mostly of small molecules on silicon and metals, lower against the gas than experiments do, and was off by 0.38 eV on average (76% of their mean size, or 3.7 decades in a rate at 250 °C), and rev-vdW-DF2 by 0.30 eV (59%). A second check judged r²SCAN+rVV10's mean errors by pass marks that we fixed beforehand. Its measurements are mostly of small molecules, and its desorptions mostly of weakly bound ones, near 200 K. The 55 free-energy barriers to desorption from metals were 22% off, mostly too high, which passes, but is no better than guessing one value for all (rev-vdW-DF2 was 30% off, mostly too low, and misses). Without Au and Ag r²SCAN+rVV10's error is 32%, which would miss. The 31 on bare oxides and graphite were 18% off, which passes (rev-vdW-DF2 was 29% off, and misses). The 20 prefactors of desorption were 1.5 decades off, mostly too high, which only just passes, but is no better than guessing one value for all. The 16 free-energy barriers to a first reaction on metals were 26% off, mostly too low, which misses (rev-vdW-DF2 was 26% off, mostly too low, and misses). The 14 free-energy barriers to a layer's decomposition on metals were 51% off, mostly too high, which misses, and is no better than guessing one value for all (rev-vdW-DF2 was 50% off, and misses). The worst was four times too high, in a perfect layer that left its fragments no free site, and 3 more layers gave no value. The 10 chances that a precursor reacts at a collision were 4.2 decades off, too high in 8, which misses, and is no better than guessing one value for all (rev-vdW-DF2 was 4.0 decades off, too high in 8, and misses). About half of those references are our estimates from the dose that saturates a face, whereas the calculation is for its best site. The 12 chances that H₂ or CH₄ reacts at a collision with a metal were 1.6 decades off, too high in 12, which passes (rev-vdW-DF2 was 1.0 decades off, too high in 10, and passes). The 43 full layers' densities were 27% off, which misses. On metals the outcome was right for 42 of 43 molecules that react on heating, and 18 of 27 that leave whole, which misses. Another 5 of its slowest cases hadn't ended. No rate was checked for a precursor of Mo, Ru or Hf, on a native oxide, or for any precursor on a layer.", "definitions": "Energies are electronic ones, in eV, with no zero-point term. A binding energy, a top and a reaction energy count from the surface and the molecule apart, and are negative where they lie lower. A reaction's top is its highest saddle, or what stands in for one, and its products may lie higher still. Its barrier is that top above the whole molecule's bound state, as it's given. No barrier was searched between that state and the gas or a path's start, so the desorption barrier is taken as the binding's size. A reaction's values are those of the site where its path was followed, and its product may lie lower at another. A table of the fastest reaction's rates takes each method's own fastest at each temperature. But on a layer each reaction's way in from the gas was followed too, and gives the top where it's the harder step. A layer's loss counts from the intact layer, with any co-reactant apart. It's that of one of the better-held molecules, so a weaker one may go sooner, and the last ones later. A method that has no value for it is given r²SCAN+rVV10's in the fates. Those and the uptakes are a freshly dosed layer's, before any co-reactant. A star marks what is bound to the surface, and ·H a molecule or ligand that has taken up a hydrogen.", "rates": {"about": "Rates are by transition-state theory, from each named method's energies on r²SCAN+rVV10's structures, with a value for each temperature. The spread is the range of the methods' logarithms. rev-vdW-DF2 and optB88-vdW are close kin, so their agreement shows little. Gases are ideal, with their translation, rigid rotation, symmetry number and spin. Calculated vibrations are r²SCAN+rVV10's harmonic ones, of the whole molecule and of the surface's light atoms that it engages. A small imaginary one counts as real, and any under 50 cm⁻¹ is raised to that. Estimated vibrations come from a rule of ours, which turns a gas's rigid motions into soft vibrations and is fitted to calculated ones, so their prefactors are only typical ones. On 919 calculated states, most of them outside that fit, it misses the free energy's thermal part by 12% on average (about 13-fold in a rate at 280 °C), and by far more with bulky ligands, so it's shifted to match a like calculated state where there is one. For a bulky precursor that is bonded or reacting on an insulator's layer, that shift instead comes from fits of ours to how tightly its structure is held, made on about 4,000 calculated states. With each face left out in turn, they miss those states' thermal part by 5% on average (about threefold in a rate at 250 °C). They're less sure in the most crowded states, and at a top that is no saddle. Every site is taken to cover 0.2 nm², to match the calculated one, to ignore its neighbours and to trap each molecule that strikes it while it's empty. Desorption follows from that by detailed balance. “At once” marks a constant over kT/h, about 10¹³ s⁻¹, where this theory fails and no spread is given. A reaction's rate is how fast an unreacted site is converted for good, if that were its only reaction. A product can fall back until its by-product leaves, or until a further step uses it up, which is assumed to take a second. Only the time that a site spends unreacted is counted, so a rate can exceed that step's. A layer's group that leaves as a molecule counts as lost only once it's in the gas. An H atom that splits off an arriving molecule on a metal is assumed not to return. The rate includes the wait for a molecule, so it can't exceed the collisions, and methods that all reach that limit may still differ on the barrier. Tunnelling, other conformers and a weakly bound molecule's free gliding are left out, so the spread isn't the whole error. These are single steps on an ideal face, and not rates of growth.", "celsius": [150, 250, 350], "pressures_Pa": {"precursor": 10, "inhibitor": 100, "co-reactant": 100}}, "surfaces": {"Cu(111)": {"is": "bare Cu(111)", "work_function_eV": {"r²SCAN+rVV10": 4.93}}, "HfO₂": {"is": "amorphous HfO₂ with 6.7 OH per nm²", "note": "This is one patch of 1.2 nm² of one glass, whose sites differ from each other and from other patches'.", "slab's_band_edges_from_the_vacuum_eV": {"r²SCAN+rVV10": {"highest_filled": -5.69, "lowest_empty": -1.4}, "HSE06-D3(BJ)": {"highest_filled": -6.39, "lowest_empty": -1.07}}}}, "precursor_on_the_clean_surfaces": {"Cu(111)": {"cell": "0.88 nm², 64 atoms before the gas, 4×4 k-points and 510 eV", "whole_molecule": {"held_by": "2 bonds between its Hf and the face's Cu and 4 bonds between its Cl and the face's Cu", "shortest_distances_Å": {"its Hf to the face's Cu": 2.65, "its Cl to the face's Cu": 2.46}, "its_most_stretched_bond": "Hf–Cl, by 10%", "bader_charge_of_the_bound_molecule_e": -0.16, "binding_energy_eV": {"r²SCAN+rVV10": -1.17, "rev-vdW-DF2": -0.66, "optB88-vdW": -0.73, "spread": "0.51 eV (44%)"}, "vibrations": "calculated", "desorption": {"log10_prefactor_per_second_at_250_C": 17.7, "log10_rate_constant_per_second": {"r²SCAN+rVV10": [5.0, 7.5, 9.1], "rev-vdW-DF2": [11.0, 12.3, "at once"], "optB88-vdW": [10.2, 11.7, 12.6], "spread": [6.0, 4.8, null]}}}, "fastest_reaction_by_r²SCAN+rVV10_at_250_C": {"equation": "HfCpCl₃ → Hf(C₅H₅)Cl₂* + Cl*", "doubts": ["Some of these results are doubtful; see the notes after them."], "sort": "scission of its Hf–Cl bond", "lengths_at_its_top_Å": {"Hf–Cl, parting": 2.96}, "bader_charge_of_the_gas's_atoms_at_its_end_e": -0.2, "reaction_energy_eV": {"r²SCAN+rVV10": -1.33, "rev-vdW-DF2": -0.76, "optB88-vdW": -0.83, "spread": "0.57 eV (43%)"}, "vibrations": "calculated", "log10_prefactor_per_second_at_250_C": 12.6, "notes_on_the_results": {"doubts": ["By r²SCAN+rVV10 at 250 °C its product mostly falls back, so its rate rests on the assumed further step, and would be higher if that is quicker, as when its parts move apart on the metal or one of them desorbs."]}}, "other_reactions": [{"equation": "HfCpCl₃ → HfCl₃* + C₅H₅*", "r²SCAN+rVV10": {"reaction_energy_eV": -1.06}, "notes_on_the_results": {"doubts": ["At 250 °C its product mostly falls back."]}}]}, "HfO₂": {"cell": "1.19 nm², 105 atoms before the gas, 1×1 k-points and 540 eV", "whole_molecule": {"held_by": "2 bonds between its Hf and the face's O, 1 bond between its Cl and the face's Hf and 2 hydrogen bonds between its Cl and the face's H", "shortest_distances_Å": {"its Hf to the face's O": 2.17, "its Cl to the face's Hf": 2.77, "its Cl to the face's H": 2.26}, "its_most_stretched_bond": "Hf–Cl, by 9%", "bader_charge_of_the_bound_molecule_e": -0.1, "binding_energy_eV": {"r²SCAN+rVV10": -2.4, "rev-vdW-DF2": -1.95, "optB88-vdW": -2.2, "HSE06-D3(BJ)": -2.55, "ωB97M-V": -2.57, "spread": "0.62 eV (26%)"}, "vibrations": "calculated", "desorption": {"log10_prefactor_per_second_at_250_C": 19.2, "log10_rate_constant_per_second": {"r²SCAN+rVV10": [-7.9, -2.7, 0.8], "rev-vdW-DF2": [-2.5, 1.7, 4.5], "optB88-vdW": [-5.5, -0.7, 2.4], "HSE06-D3(BJ)": [-9.7, -4.1, -0.4], "ωB97M-V": [-9.8, -4.3, -0.5], "spread": [7.3, 6.0, 5.0]}}}, "fastest_reaction_by_r²SCAN+rVV10_at_250_C": {"equation": "O–H* + HfCpCl₃ → O–HfCl₃* + CpH", "sort": "exchange of its C₅H₅ with the face's O–H", "lengths_at_its_top_Å": {"O–H, parting": 1.35, "H–C, forming": 1.31, "Hf–O, forming": 1.98}, "reaction_energy_with_the_by_product_in_the_gas_eV": {"r²SCAN+rVV10": -1.42, "rev-vdW-DF2": -1.22, "optB88-vdW": -1.41, "HSE06-D3(BJ)": -1.55, "ωB97M-V": -1.45, "spread": "0.33 eV (23%)"}, "desorption_barrier_of_the_by_product_eV": {"r²SCAN+rVV10": 0.31, "rev-vdW-DF2": 0.17, "optB88-vdW": 0.3, "HSE06-D3(BJ)": 0.27, "ωB97M-V": 0.35, "spread": "0.18 eV (58%)"}, "vibrations": "calculated", "log10_prefactor_per_second_at_250_C": 13.4}, "other_reactions": [{"equation": "HfCpCl₃ → Hf(C₅H₅)Cl₂* + Cl*", "r²SCAN+rVV10": {"reaction_energy_eV": -2.12}, "notes_on_the_results": {"doubts": ["At 250 °C its product mostly falls back."]}}, {"equation": "O–H* + HfCpCl₃ → O–Hf(C₅H₅)Cl₂* + HCl", "doubts": ["Some of these results are doubtful; see the notes after them."], "r²SCAN+rVV10": {"reaction_energy_with_the_by_product_in_the_gas_eV": -1.07}, "notes_on_the_results": {"doubts": ["Its top is a constrained structure, and no saddle."]}}]}}, "inhibitor_on_the_clean_surfaces": {"Cu(111)": {"cell": "0.88 nm², 64 atoms before the gas, 4×4 k-points and 510 eV", "whole_molecule": {"held_by": "no bond or hydrogen bond, going by distances", "shortest_distances_Å": {"its N to the face's Cu": 2.36}, "its_most_stretched_bond": "Si–N, by 4%", "bader_charge_of_the_bound_molecule_e": 0.0, "binding_energy_eV": {"r²SCAN+rVV10": -0.93, "rev-vdW-DF2": -0.66, "optB88-vdW": -0.81, "spread": "0.27 eV (29%)"}, "vibrations": "calculated", "desorption": {"log10_prefactor_per_second_at_250_C": 18.0, "log10_rate_constant_per_second": {"r²SCAN+rVV10": [7.8, 9.7, 11.0], "rev-vdW-DF2": [11.0, 12.4, "at once"], "optB88-vdW": [9.2, 10.9, 12.0], "spread": [3.2, 2.7, null]}}}, "fastest_reaction_by_r²SCAN+rVV10_at_250_C": {"equation": "SiMe₃(NMe₂) → C₅H₁₄NSi* + H*, by C–H scission", "doubts": ["Some of these results are doubtful; see the notes after them."], "sort": "scission of one of its C–H bonds", "lengths_at_its_top_Å": {"C–H, parting": 2.1}, "bader_charge_of_the_gas's_atoms_at_its_end_e": -0.26, "reaction_energy_eV": {"r²SCAN+rVV10": -0.37, "rev-vdW-DF2": -0.09, "optB88-vdW": -0.17, "spread": "0.28 eV (76%)"}, "vibrations": "calculated", "log10_prefactor_per_second_at_250_C": 13.2, "notes_on_the_results": {"doubts": ["By r²SCAN+rVV10 at 250 °C its H could return within a second, so its rate holds only if that H is carried off."]}}, "other_reactions": [{"equation": "SiMe₃(NMe₂) → SiMe₃* + NMe₂*", "r²SCAN+rVV10": {"reaction_energy_eV": -0.45}}]}, "HfO₂": {"cell": "1.19 nm², 105 atoms before the gas, 1×1 k-points and 540 eV", "whole_molecule": {"held_by": "1 bond between its N and the face's Hf", "shortest_distances_Å": {"its N to the face's Hf": 2.73}, "its_most_stretched_bond": "Si–N, by 4%", "bader_charge_of_the_bound_molecule_e": 0.02, "binding_energy_eV": {"r²SCAN+rVV10": -1.17, "rev-vdW-DF2": -0.89, "optB88-vdW": -1.18, "HSE06-D3(BJ)": -1.27, "ωB97M-V": -1.31, "spread": "0.42 eV (36%)"}, "vibrations": "calculated", "desorption": {"log10_prefactor_per_second_at_250_C": 19.3, "log10_rate_constant_per_second": {"r²SCAN+rVV10": [6.9, 9.3, 10.9], "rev-vdW-DF2": [10.4, 12.1, "at once"], "optB88-vdW": [6.9, 9.3, 10.9], "HSE06-D3(BJ)": [5.8, 8.4, 10.1], "ωB97M-V": [5.3, 8.0, 9.8], "spread": [5.1, 4.1, null]}}}, "fastest_reaction_by_r²SCAN+rVV10_at_250_C": {"equation": "O–H* + SiMe₃(NMe₂) → O–SiMe₃* + HNMe₂", "sort": "exchange of its NMe₂ with the face's O–H", "lengths_at_its_top_Å": {"O–H, parting": 1.67, "H–N, forming": 1.04, "Si–O, forming": 1.85}, "reaction_energy_with_the_by_product_in_the_gas_eV": {"r²SCAN+rVV10": -0.96, "rev-vdW-DF2": -0.85, "optB88-vdW": -0.94, "HSE06-D3(BJ)": -1.02, "ωB97M-V": -0.95, "spread": "0.17 eV (18%)"}, "desorption_barrier_of_the_by_product_eV": {"r²SCAN+rVV10": 0.95, "rev-vdW-DF2": 0.84, "optB88-vdW": 1.01, "HSE06-D3(BJ)": 0.97, "ωB97M-V": 0.93, "spread": "0.17 eV (18%)"}, "vibrations": "calculated", "log10_prefactor_per_second_at_250_C": 11.8}, "other_reactions": [{"equation": "SiMe₃(NMe₂) → SiMe₃* + NMe₂*, with further changes of bonds", "doubts": ["Some of these results are doubtful; see the notes after them."], "r²SCAN+rVV10": {"reaction_energy_eV": -1.41}, "notes_on_the_results": {"doubts": ["Bonds other than its own changed too, and the energies include that.", "Its reaction energy is that of a lower form of the product, to which no way was calculated."]}}]}}, "inhibitor_layers": {"Cu(111)": {"form": "a layer of SiC₅H₁₄N from SiMe₃(NMe₂), held by C–Cu bonds (SiMe₃(NMe₂) → SiC₅H₁₄N* + ½ H₂)", "height_Å": 6.2, "bonds_to_the_face": {"C–Cu": {"for_each_molecule": 1.5, "mean_Å": 2.17}, "N–Cu": {"for_each_molecule": 0.2, "mean_Å": 2.19}}, "share_of_the_face_hidden_from_above": 0.98, "widest_opening_from_above_Å": 0.5, "widest_opening_with_one_missing_Å": 5.2, "energy_of_adding_the_first_eV": {"r²SCAN+rVV10": -0.1, "rev-vdW-DF2": 0.21, "optB88-vdW": 0.15, "spread": "0.31 eV (310%)"}, "notes_on_the_results": {"doubts": ["By r²SCAN+rVV10 this form wouldn't be taken up in 100 s at 100 Pa and then stay for a second, between 100 and 300 °C, so the layer may not form.", "At 200 °C, with the inhibitor at 100 Pa and what it gives off at 0.1 Pa, this layer's free energy is about 2.2 eV a cell above that of the clean face, by r²SCAN+rVV10 and a lone molecule's thermal terms. So it would fill only with more of the inhibitor, or less of that gas."]}}, "HfO₂": {"height_Å": 3.5, "bonds_to_the_face": {"Si–O": {"for_each_molecule": 1.0, "mean_Å": 1.66}}, "share_of_the_face_hidden_from_above": 0.76, "widest_opening_from_above_Å": 3.5, "widest_opening_with_one_missing_Å": 5.1, "face's_protons_left_in_the_cell": {"O–H": 5}, "energy_of_adding_the_first_eV": {"r²SCAN+rVV10": -1.02, "rev-vdW-DF2": -0.89, "optB88-vdW": -1.01, "HSE06-D3(BJ)": -1.08, "ωB97M-V": -1.03, "spread": "0.19 eV (19%)"}, "loss_by_heat": {"equation": "C₃H₉OSi* + H* → C₃H₁₀OSi", "note": "In r²SCAN+rVV10 its top is crossed far faster than this, and the rate is set by the escape of what leaves.", "reaction_energy_with_the_by_product_adsorbed_eV": {"r²SCAN+rVV10": 0.79, "rev-vdW-DF2": 0.72, "optB88-vdW": 0.72, "HSE06-D3(BJ)": 0.78, "ωB97M-V": 0.82, "spread": "0.10 eV (13%)"}, "reaction_energy_with_the_by_product_in_the_gas_eV": {"r²SCAN+rVV10": 2.28, "rev-vdW-DF2": 2.02, "optB88-vdW": 2.25, "HSE06-D3(BJ)": 2.31, "ωB97M-V": 2.36, "spread": "0.34 eV (15%)"}, "vibrations": "calculated", "log10_rate_per_molecule_per_second": {"r²SCAN+rVV10": [-7.8, -2.8, 0.5], "rev-vdW-DF2": [-4.7, -0.3, 2.6], "optB88-vdW": [-7.4, 0.8], "HSE06-D3(BJ)": [-8.2, -3.1, 0.3], "ωB97M-V": [-8.7, -3.6, -0.1]}}, "loss_by_H₂O": {"equation": "C₃H₉OSi* + H₂O → C₃H₁₀OSi + OH*", "reaction_energy_with_the_by_product_in_the_gas_eV": {"r²SCAN+rVV10": 0.47, "rev-vdW-DF2": 0.45, "optB88-vdW": 0.6, "HSE06-D3(BJ)": 0.62, "ωB97M-V": 0.55, "spread": "0.17 eV (36%)"}, "vibrations": "calculated", "log10_rate_per_molecule_per_second": {"r²SCAN+rVV10": [0.6, 1.0, 1.1], "rev-vdW-DF2": [0.1, 0.3, 0.5], "optB88-vdW": [0.1, 0.5, 0.7], "HSE06-D3(BJ)": [-0.7, -0.3, 0.0], "ωB97M-V": [-0.4, 0.3, 0.5], "spread": [1.3, 1.3, 1.1]}}}}, "precursor_on_a_full_layer": {"Cu(111)": "It wasn't calculated, since this layer isn't shown to stay at any of these temperatures, by any of the methods.", "HfO₂": {"note": "These take the layer as given, though r²SCAN+rVV10 doesn't show it to stay at 350 °C.", "cell": "1.19 nm², with 141 atoms in the slab and its layer, 1×1 k-points and a cutoff of 540 eV", "not_searched": ["The clean face's reaction HfCpCl₃ → Hf(C₅H₅)Cl₂* + Cl* wasn't searched here."], "whole_molecule": {"held_by": "no bond or hydrogen bond, going by distances", "shortest_distances_Å": {"its Cl to the face's H": 2.74}, "height_of_its_Hf_above_the_undisturbed_layer's_highest_heavy_atom_Å": 0.1, "bader_charge_of_the_bound_molecule_e": 0.0, "binding_energy_eV": {"r²SCAN+rVV10": -0.76, "rev-vdW-DF2": -0.63, "optB88-vdW": -0.93, "HSE06-D3(BJ)": -0.94, "ωB97M-V": -0.88, "spread": "0.31 eV (41%)"}, "vibrations": "estimated", "desorption": {"log10_prefactor_per_second_at_250_C": 17.8, "log10_rate_constant_per_second": {"r²SCAN+rVV10": [10.1, 11.6, 12.5], "rev-vdW-DF2": [11.5, 12.7, "at once"], "optB88-vdW": [8.0, 9.8, 11.1], "HSE06-D3(BJ)": [7.9, 9.8, 11.1], "ωB97M-V": [8.6, 10.4, 11.6], "spread": [3.6, 2.9, null]}}}, "other_reactions": [{"equation": "O–H* + HfCpCl₃ → O–HfCl₃* + CpH", "doubts": ["Some of these results are doubtful; see the notes after them."], "r²SCAN+rVV10": {"reaction_energy_with_the_by_product_in_the_gas_eV": -0.5}, "notes_on_the_results": {"doubts": ["Its product is a lower form that another search met, perhaps at another place, and no path to that form was searched."]}}, {"equation": "O–[C₃H₉Si]* + HfCpCl₃ → O–Hf(C₅H₅)Cl₂* + [C₃H₉Si]Cl, where the inhibitor's group is in square brackets", "r²SCAN+rVV10": {"reaction_energy_with_the_by_product_in_the_gas_eV": 0.08}}]}}, "precursor_on_a_layer_with_one_molecule_missing": {"Cu(111)": "It wasn't calculated, since this layer isn't shown to stay at any of these temperatures, by any of the methods.", "HfO₂": {"note": "These take the layer as given, though r²SCAN+rVV10 doesn't show it to stay at 350 °C.", "cell": "1.19 nm², with 129 atoms in the slab and its layer, 1×1 k-points and a cutoff of 540 eV", "doubts": ["Some of these results are doubtful; see the notes after them."], "not_searched": ["The clean face's reaction HfCpCl₃ → Hf(C₅H₅)Cl₂* + Cl* wasn't searched here."], "whole_molecule": {"held_by": "bonding of its Hf to the face's O and bonding of its Cl to the face's Hf", "shortest_distances_Å": {"its Cl to the face's Hf": 2.7, "its Hf to the face's O": 2.1}, "height_of_its_Hf_above_the_undisturbed_layer's_highest_heavy_atom_Å": -2.8, "bader_charge_of_the_bound_molecule_e": -0.11, "binding_energy_eV": {"r²SCAN+rVV10": -1.28, "rev-vdW-DF2": -0.96, "optB88-vdW": -1.33, "HSE06-D3(BJ)": -1.51, "ωB97M-V": -1.53, "spread": "0.57 eV (45%)"}, "vibrations": "estimated", "desorption": {"log10_prefactor_per_second_at_250_C": 19.0, "log10_rate_constant_per_second": {"r²SCAN+rVV10": [5.0, 7.7, 9.5], "rev-vdW-DF2": [8.9, 10.9, 12.2], "optB88-vdW": [4.4, 7.2, 9.1], "HSE06-D3(BJ)": [2.3, 5.5, 7.7], "ωB97M-V": [2.0, 5.3, 7.5], "spread": [6.9, 5.6, 4.7]}}}, "fastest_reaction_by_r²SCAN+rVV10_at_250_C": {"equation": "O–H* + HfCpCl₃ → O–Hf(C₅H₅)Cl₂* + HCl", "doubts": ["Some of these results are doubtful; see the notes after them."], "sort": "exchange of its Cl with the face's O–H", "lengths_at_its_top_Å": {"O–H, parting": 1.42, "H–Cl, forming": 1.41, "Hf–O, forming": 2.01}, "reaction_energy_with_the_by_product_in_the_gas_eV": {"r²SCAN+rVV10": -0.05, "rev-vdW-DF2": 0.02, "optB88-vdW": -0.23, "HSE06-D3(BJ)": -0.35, "ωB97M-V": -0.16, "spread": "0.37 eV"}, "desorption_barrier_of_the_by_product_eV": {"r²SCAN+rVV10": 0.21, "rev-vdW-DF2": 0.11, "optB88-vdW": 0.2, "HSE06-D3(BJ)": 0.18, "ωB97M-V": 0.17, "spread": "0.10 eV (48%)"}, "vibrations": "calculated and estimated", "log10_prefactor_per_second_at_250_C": 13.2, "notes_on_the_results": {"doubts": ["Other bonds changed too, or an inhibitor was pushed up, and the energies include that."]}}, "other_reactions": [{"equation": "O–H* + HfCpCl₃ → O–HfCl₃* + CpH", "doubts": ["Some of these results are doubtful; see the notes after them."], "r²SCAN+rVV10": {"reaction_energy_with_the_by_product_in_the_gas_eV": -0.4}, "notes_on_the_results": {"doubts": ["Other bonds changed too, or an inhibitor was pushed up, and the energies include that."]}}, {"equation": "O–[C₃H₉Si]* + HfCpCl₃ → O–Hf(C₅H₅)Cl₂* + [C₃H₉Si]Cl, where the inhibitor's group is in square brackets", "doubts": ["Some of these results are doubtful; see the notes after them."], "r²SCAN+rVV10": {"reaction_energy_with_the_by_product_in_the_gas_eV": -0.18}, "notes_on_the_results": {"doubts": ["Other bonds changed too, or an inhibitor was pushed up, and the energies include that."]}}], "notes_on_the_results": {"doubts": ["A proton of the surface has already moved in the bound state, from which no path was searched, so a barrier from it is an upper limit, and a rate that waits on it a lower one.", "Other bonds changed too, or an inhibitor was pushed up, and the energies include that."]}}}, "comparison": {"about": "These are calculated steps on ideal slabs, and no forecast of whether or where a film grows, even where the methods agree. A rule that we built on such steps called 22 of 50 published cases of selective deposition rightly (44%), where always saying “no selectivity” gets 25. What follows comes from the same states as the rates above. The precursor's uptake is how often an empty site gains it for at least a second. Where the bound molecule stays that long, every collision is assumed to count, less any that a calculated saddle before that state turns back. Otherwise it's the collisions times the chance of its likeliest reaction that leaves its central atom there. It has a range where a product can fall back or carry that atom off, or where the whole molecule, if it ignored its neighbours, would fill most sites but leaves within a second, as the further step that uses that state up takes a second or no time. Where r²SCAN+rVV10 has a by-product leave within that second, its calculated exit is the further step, and gives no range. By our own criterion the inhibitor stays where a lone molecule takes the layer's form within 100 s at 100 Pa, and then can't return to the gas within a second. A form that loses an H to a metal, or an acidic one to a bare metallic nitride's N or a metal's adsorbed O (whose hop to the metal is assumed), stays instead unless it's over 0.2 eV uphill in free energy, with that H adsorbed or gone as H₂ at 0.1 Pa, and always where we lack the H's energy. The layer is then taken to be complete, unless heat removes one of its molecules, or takes one over the top of a scission on a metal (other than a β hydrogen's), within a second, which may only thin it, and the precursor then has no rate. Nor has it where a form that wouldn't last crosses such a top, or loses one of two fragments other than H, sooner than it returns to the gas. Otherwise, where no form stays the surface is taken to be clean, though a few molecules may still break there, and where only another form does, whose layer wasn't calculated, the precursor has no rate. A layer is full by our own cut-off on what a further molecule gains, and a missing molecule's site is as it was before the inhibitor came. Further bonds, cross-links and reactions of a molecule's leftover ligands are left out, and only a few sorts of loss were searched. A form that has given off a by-product is assumed not to return, though on a hydroxylated oxide it might, by taking a neighbouring OH's proton.", "the_inhibitor's_fate": {"Cu(111)": {"r²SCAN+rVV10": ["doesn't stay", "doesn't stay", "doesn't stay"], "rev-vdW-DF2": ["doesn't stay", "doesn't stay", "doesn't stay"], "optB88-vdW": ["doesn't stay", "doesn't stay", "doesn't stay"]}, "HfO₂": {"r²SCAN+rVV10": ["stays", "stays", "thins or decomposes"], "rev-vdW-DF2": ["stays", "stays", "thins or decomposes"], "optB88-vdW": ["stays", "stays", "thins or decomposes"], "HSE06-D3(BJ)": ["stays", "stays", "thins or decomposes"], "ωB97M-V": ["stays", "stays", "stays"]}}, "log10_of_the_precursor's_uptake_on_Cu(111)_over_that_on_HfO₂": {"without the inhibitor": {"r²SCAN+rVV10": ["-2.9 to 0.0", "-5.7 to 0.0", "-7.6 to 0.0"], "rev-vdW-DF2": ["-9.6 to -0.1", "-11.2 to -0.6", "-12.2 to -1.3"], "optB88-vdW": ["-8.9 to 0.0", "-10.6 to -0.3", "-11.7 to -0.8"], "spread": [6.7, 5.5, 4.6]}}, "at_250_C": {"the inhibitor": "By r²SCAN+rVV10, on Cu(111) the inhibitor doesn't stay, and on HfO₂ it stays. On HfO₂ heat removes a better-held molecule of the layer in about 10^3 s (C₃H₉OSi* + H* → C₃H₁₀OSi, +2.3 eV). What that leaves can differ from the calculated gap. On HfO₂ H₂O removes a better-held molecule of the layer in about 10^-1 s (C₃H₉OSi* + H₂O → C₃H₁₀OSi + OH*, +0.5 eV). What that leaves can differ from the calculated gap. On HfO₂ one more molecule would still lower the free energy, by about 0.8 eV, so a real layer is probably denser, and may block better. The film's own surface is like HfO₂, so in this model further doses of the inhibitor would fare on the film as they do there.", "without the inhibitor": "By r²SCAN+rVV10, on Cu(111) the precursor is taken up by reacting (HfCpCl₃ → Hf(C₅H₅)Cl₂* + Cl*), at about 10^-2 s⁻¹, or at about 10^4 s⁻¹ if that product, which can fall back, is used up at once. On HfO₂ the precursor binds by 2.4 eV and stays, and is assumed to be taken up at every collision, which is an upper limit, as any barrier on its way in is left out. Its calculated uptake is left undecided between the two by all 3 methods."}}, "run_times": {"about": "Measured hours of all the calculations that this pair draws on, most of which other records share. A card is a GPU.", "programs": ["dft", "dft", "PET-MAD-S 1.6.0", "dft-python", "simple-dftd3 1.7"], "r²SCAN+rVV10": {"core_hours": 1153.99}, "rev-vdW-DF2": {"core_hours": 78.9}, "optB88-vdW": {"core_hours": 76.6}, "HSE06-D3(BJ)": {"core_hours": 81.19, "card_hours": 0.25}, "ωB97M-V": {"core_hours": 268.69, "card_hours": 0.56}, "searches, and other runs": {"core_hours": 604.79, "card_hours": 0.29}}}